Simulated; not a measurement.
{"formula": "BaCuMnS3", "space_group": "Cmcm", "property": "magnetic moments under pressure", "method": {"name": "r²SCAN, from cells of slightly less and more volume with the shape and atoms relaxed, at 0 K", "program": "dft", "known_error": "In our tests of r²SCAN on three strongly magnetic metals, the net moment's fall with pressure was within 12% of the measured one in two of them, but three times too small in YFe₂, and in 29 crystals whose d ln m/d ln V was 1 or more, another meta-GGA found no magnetic order in half, and typically differed by a factor of two in the rest."}, "notes": ["The remaining notes are on the crystal's structure and ground state.", "Without a U, r²SCAN can turn an insulating sulfide or selenide with moments into a metal, as r²SCAN did GaV₄S₈ in our tests, though most such metals had no gap in HSE06 either.", "r²SCAN can give a metal moments that are too large, or that the real one lacks, and can choose the wrong order."], "caution": "Some of these results are doubtful; see the notes after them.", "structure": {"cell": {"a": 3.878, "b": 13.329, "c": 9.568}, "sites": [["Ba", "4c", 0, 0.2534, 0.25], ["Cu", "4c", 0, 0.535, 0.25], ["Mn", "4a", 0, 0, 0], ["S", "4c", 0, 0.9433, 0.25], ["S", "8f", 0, 0.3749, 0.5473]], "relaxed_in": "r²SCAN", "starting_structure": "a calculated one from the Open Quantum Materials Database"}, "values": {"log_moment_slope_with_log_volume": 0.5, "hydrostatic_bulk_modulus_GPa": 60.0}, "ground_state": {"method": "r²SCAN", "program": "dft", "energy_above_hull_meV_per_atom": 48, "magnetic_order": "ferromagnetic"}, "notes_on_the_results": {"notes": ["With 2% less and more volume (steps of 0.02 in ln V), and the shape and atoms relaxed, in the same magnetic order, the pressure changes by +1.26 and −1.14 GPa, which is a bulk modulus of 60.0 GPa. Each 1% of volume changes a by 0.30%, b by 0.38% and c by 0.32%.", "The integral of the spin density's size, which is 0.78 μB per atom, changes by −1.00% when squeezed and by +1.02% when stretched, so d ln m/d ln V is 0.50. The net moment doesn't change.", "Its elastic constants didn't settle whether the structure is mechanically stable, and these results are for it with its symmetry kept."]}, "run_times": {"this_property": ["r²SCAN relaxation in a fixed cell, 6 runs (12 atoms, 432 k-points, spin-polarised): from 22 s (3 steps) to 46 s (4 steps) on 16 vCPUs (AMD EPYC), summing to 3.5 min."]}}